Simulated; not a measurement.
{"formula": "W2FeB2", "space_group": "P4/mbm", "property": "magnetic ground state among collinear orders", "method": {"name": "r²SCAN", "program": "dft", "known_error": "On metals of V to Ni other than oxides and halides in our tests, it told rightly whether a magnet has a net moment or is an antiferromagnet in 82 of 96, made strong magnets' net moments 14% too large on average, and gave moments to 13 of 22 that have no magnetic order."}, "notes": ["The moments are spins alone, and a site's is that within a sphere whose radius is about 0.4 of its atom's shortest bond.", "The values with spin–orbit coupling rest on a further run, with no atom moved and the spins started along c. All the others leave it out.", "r²SCAN can give a metal moments that are too large, or that the real one lacks, and can choose the wrong order."], "caution": "Some of these results are doubtful; see the notes after them.", "values": {"magnetic_order": "antiferromagnetic", "kind_of_order_is_decided_in_this_method": true, "net_moment_μB_per_formula_unit": 0.0, "site_moments_μB": {"Fe": [2.39, -2.39]}, "with_spin_orbit": {"sizes_of_spin_moments_μB": {"Fe": 2.38}}, "without_it_on_the_same_k_points": {"sizes_of_spin_moments_μB": {"Fe": 2.38}}, "list_of_orders": [{"order": "the ground state's order (spins opposed in all of the Fe–Fe pairs at 3.15 Å, none at 4.07 Å and none at 5.76 Å)", "energy_meV_per_magnetic_atom": -68}, {"order": "spins opposed in none of the Fe–Fe pairs at 3.15 Å, all at 4.07 Å and none at 5.76 Å", "energy_meV_per_magnetic_atom": -48}, {"order": "spins opposed in all of the Fe–Fe pairs at 3.15 Å, half at 4.07 Å and all at 5.76 Å", "energy_meV_per_magnetic_atom": -25}, {"order": "spins opposed in half of the Fe–Fe pairs at 3.15 Å, none at 4.07 Å and none at 5.76 Å", "energy_meV_per_magnetic_atom": -25}, {"order": "parallel spins", "energy_meV_per_magnetic_atom": 0}]}, "structure": {"cell": {"a": 5.787, "c": 3.141}, "sites": [["W", "4g", 0.178, 0.678, 0], ["Fe", "2b", 0, 0, 0.5], ["B", "4h", 0.3883, 0.8883, 0.5]], "relaxed_in": "r²SCAN", "starting_structure": "a calculated one from the Materials Project"}, "ground_state": {"method": "r²SCAN", "program": "dft", "energy_above_hull_meV_per_atom": 0}, "notes_on_the_results": {"notes": ["By their coarse meshes of k-points, the list's energies can be several meV off.", "Spins are opposed in all of the Fe–Fe pairs at 3.14 Å and in none at 4.09 Å. The spins form alternating (001) layers, 3.1 Å apart.", "This is the lowest state found from 15 collinear starts. The list's distances and energies, per Fe, are from rougher runs with fewer k-points, on the structure relaxed from parallel spins. With the two compared states relaxed and with the full k-points, this state lies 64 meV per Fe below parallel spins. The list leaves out further states, from −20 up."]}}